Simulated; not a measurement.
{"property": "core-level binding energies and their shifts (XPS)", "surface": "Ru(0001), with a quarter layer of O in hcp hollows (2×2)", "species": "TiCl4 (titanium tetrachloride), after a reaction on the surface. It is split into Cl3Ti (bonded to the surface's O and Ru) and Cl (bonded to the surface's Ru). Within the adsorbate 1 Ti–Cl bond opened. Within the slab 2 Ru–O bonds opened and 2 Ru–O bonds formed.", "structure_from": "r²SCAN+rVV10 in our DFT code relaxed it, after a search with a learned potential. That search was for the whole adsorbate and met this product on the way, so other products may lie lower, and the barrier to it wasn't calculated. In that functional it lies at -3.48 eV from the clean slab and the free adsorbate.", "series": ["Core levels of the products of the adsorption of compounds of Ti on Ru(0001), with a quarter layer of O in hcp hollows (2×2), changing the ligands", "Core levels of the products of the adsorption of the compounds MCl4 on Ru(0001), with a quarter layer of O in hcp hollows (2×2), changing the central atom M", "Core levels of the products of the adsorption of TiCl4 on metals with adsorbed O, changing the metal, with its usual cover of O", "Core levels of the products of the adsorption of TiCl4 on the metals, nitrides and oxides that meet in selective deposition, changing the surface", "Core levels of the products of the adsorption of TiCl4 on Ru(0001), changing how the surface is ended"], "slab": "The slab was cut from the bulk crystal, with 4 atomic layers. The lowest 2 are held at the bulk's places. Here its cell has 64 Ru, 4 O, Ti and 4 Cl in all, on 1.01 nm², which makes 0.99 of the added species per nm².", "definition": "A binding energy is the energy that takes one electron out of that atom's core shell, with the other electrons relaxed and the nuclei held, as in the main line of an X-ray photoelectron spectrum (XPS). It counts from the Fermi level. For a shift from a gas, the clean face's work function is added. A shift is this line less the other, so that a positive one is a higher binding energy. Its initial-state part is the change in the depth of the shell's Kohn–Sham level without a hole, and its final-state part is the rest, which is negative where the hole is better screened. Satellites, multiplets and vibrations are left out.", "method": "Plane-wave PAW DFT in VASP 6.6.1, in r²SCAN, RPBE and PBEsol, all on that one structure, with a cutoff of 450 eV, real-space projectors, Gaussian smearing of 0.15 eV, a shifted 3×3 mesh, and the Coulomb kernel cut off across the vacuum. The PAW files are Ru, O, Ti_sv and Cl_GW. Each energy is the difference of two self-consistent total energies, with and without the hole (ΔSCF). The hole is spherical and has no spin, and the rest of the core is frozen. The runs have no spin. The electron goes to the Fermi level. Our own classical correction, for a charge and its mirror image with the calculated dipole, takes out the repulsion of the hole's periodic images. Charges are Bader's, from critic2, and count the hole's own. They're only a rough guide to a shift, since a hole makes its atom's basin swell, and the border between two atoms of one element moves easily. So a species' gain of Bader electrons overstates what the hole draws from the slab, most of all where its atom is bonded to the surface. A bond here is a distance within about 0.4 Å of the sum of two covalent radii.", "scale": "The calculation gives only differences, so each functional is made to match one measured line of each element, which no shift depends on: Ti 2p3/2 at 453.8 eV from the Fermi level in titanium (as given by the X-Ray Data Booklet); Cl 2p3/2 at 207.39 eV in HCl gas (as given by Beach, 1985); Ru 3d5/2 at 280 eV from the Fermi level in ruthenium (as given by the X-Ray Data Booklet); O 1s at 539.9 eV in H2O gas (as given by Ozaki et al., 2016).", "known_errors": "Our lab check was on faces of metals, clean and with atoms or small molecules. r²SCAN missed 19 measured shifts of the substrate's own top atoms by 0.07 eV on average, or 20% of their mean size (RPBE by 0.06 eV and PBEsol by 0.06 eV), and by 0.1 at most, and had the right sign in 15 of the 15 of 0.2 eV or more. It missed 34 binding energies by 0.20 eV on average, or 0.05% (RPBE by 0.26 eV and PBEsol by 0.27 eV), and by 0.7 at most. In a change of those from one species or surface to another it missed by 0.29 eV, or 23% of the changes' mean size. That met our own marks. It had no case like this one, with such a species on this sort of substrate, so these values' errors may be larger. A transition metal's own line in a compound is less sure: r²SCAN missed 6 measured shifts of Ti, Cr, Fe and Co between gases by 0.45 eV on average, or 18% (HSE06 by 0.30 eV). The scale of Ti is set in a metallic crystal, and carries over to other materials less well. On such scales r²SCAN's binding energies of gases were off from measurements by -0.1 to +0.1 eV for Sn, -1.2 to -0.3 eV for Ti, -1.1 to -0.3 eV for Cr, +0.3 to +0.4 eV for Fe and +0.2 to +0.9 eV for Co (at most 0.3%), and no other element was tested. A distance between such a line and another element's has that error too, and shifts between like compounds should be surer. On the molecules by which we chose the PAW files, r²SCAN's shifts differed on average from those of all-electron PySCF, whose whole core relaxes, by 0.09 eV for Ti (3%; 3 molecules; 0.10 eV in the final-state part alone), 0.09 eV for Cl (3%; 7 molecules; 0.03 eV in the final-state part alone), 0.34 eV for Ru (5%; 3 molecules; 0.07 eV in the final-state part alone) and 0.03 eV for O (2%; 8 molecules; 0.05 eV in the final-state part alone). In tests on Al, Cu or Ru, a line moved by 0.02 eV on average and 0.07 at most with the holes twice as far apart, at the same coverage (6 holes, in PBEsol); by 0.01 eV on average and 0.02 at most with a finer k-mesh (6 holes, in PBEsol); by 0.04 eV on average and 0.14 at most with a cutoff of 600 eV and exact projectors (6 holes, in r²SCAN). At the top of a tall species the holes' distance moved one by 0.11 eV. No thicker slab of a metal was tested. No shift of a surface species from a free molecule was checked against measurements, and such a one also has the error of the face's vacuum level. The lines are for this coverage, and include the field of the species in the other cells. In three PBEsol tests outside metals, a quarter of the coverage moved a line by 0.14 to 0.37 eV, or 14 to 27% of the species' change to the vacuum level. A line also depends on its structure: bonds 0.02 Å shorter moved one molecule's Hf 4f by 0.22 eV.", "substrate": {"about": "Its own lines are of a hole in a supercell of 96 atoms of the bulk crystal, at the slab's calculated lattice. The scales' crystals have lattices of their own, so even a pure metal's line can differ a little from the one that sets its scale.", "binding_energy_eV": {"Ru 3d5/2": {"r²SCAN": 279.99, "RPBE": 280.0, "PBEsol": 279.99}}, "clean_face's_work_function_eV": {"r²SCAN": 5.21, "RPBE": 5.02, "PBEsol": 5.3}, "work_function_with_the_species_in_r²SCAN_eV": 5.62}, "lines": [{"line": "Ti 2p3/2", "atom": "Ti1", "which_is": "Ti in Cl3Ti, bonded to 3 Cl, and to 2 O and Ru of the surface", "atoms_like_it_with_itself": 1, "bond_lengths_ang": {"Cl": [2.21, 2.47, 2.47], "surface O": [1.83, 1.89], "surface Ru": [2.67]}, "height_over_the_clean_face's_outermost_heavy_atom_ang": 1.4, "doubt": "So cases with and without spin compare poorly.", "binding_energy_eV": {"RPBE": 455.46, "PBEsol": 455.4}, "shifts": [{"from": "free TiCl4's Ti bonded to 4 Cl", "eV": {"RPBE": -4.12, "PBEsol": -3.85}, "initial-state_part_in_r²SCAN_eV": -0.56, "final-state_part_in_r²SCAN_eV": -3.58}], "in_r²SCAN": {"bader_charge_without_and_with_the_hole_e": [2.05, 1.69], "species'_gain_of_bader_electrons_with_the_hole": 1.21, "correction_for_the_hole's_images_already_included_eV": 0.0}}, {"line": "Cl 2p3/2", "atom": "Cl2", "which_is": "Cl, bonded to 3 Ru of the surface", "atoms_like_it_with_itself": 1, "bond_lengths_ang": {"surface Ru": [2.48, 2.48, 2.49]}, "height_over_the_clean_face's_outermost_heavy_atom_ang": 0.7, "binding_energy_eV": {"r²SCAN": 198.76, "RPBE": 198.84, "PBEsol": 198.89}, "shifts": [{"from": "free TiCl4's Cl bonded to Ti", "eV": {"r²SCAN": -2.06, "RPBE": -2.05, "PBEsol": -1.84}, "initial-state_part_in_r²SCAN_eV": 0.76, "final-state_part_in_r²SCAN_eV": -2.82}], "in_r²SCAN": {"bader_charge_without_and_with_the_hole_e": [-0.45, -0.02], "species'_gain_of_bader_electrons_with_the_hole": 0.61, "correction_for_the_hole's_images_already_included_eV": 0.0}}, {"line": "Cl 2p3/2", "atom": "Cl3", "which_is": "Cl in Cl3Ti, bonded to Ti, and to Ru of the surface", "atoms_like_it_with_itself": 2, "bond_lengths_ang": {"Ti": [2.47], "surface Ru": [2.44]}, "height_over_the_clean_face's_outermost_heavy_atom_ang": 1.2, "binding_energy_eV": {"r²SCAN": 198.23, "RPBE": 198.27, "PBEsol": 198.31}, "shifts": [{"from": "free TiCl4's Cl bonded to Ti", "eV": {"r²SCAN": -2.59, "RPBE": -2.62, "PBEsol": -2.42}, "initial-state_part_in_r²SCAN_eV": -0.21, "final-state_part_in_r²SCAN_eV": -2.38}], "in_r²SCAN": {"bader_charge_without_and_with_the_hole_e": [-0.55, -0.01], "species'_gain_of_bader_electrons_with_the_hole": 0.58, "correction_for_the_hole's_images_already_included_eV": -0.01}}, {"line": "Cl 2p3/2", "atom": "Cl4", "which_is": "Cl in Cl3Ti, bonded to Ti", "atoms_like_it_with_itself": 1, "bond_lengths_ang": {"Ti": [2.21]}, "height_over_the_clean_face's_outermost_heavy_atom_ang": 3.6, "binding_energy_eV": {"r²SCAN": 198.11, "RPBE": 198.14, "PBEsol": 198.13}, "shifts": [{"from": "free TiCl4's Cl bonded to Ti", "eV": {"r²SCAN": -2.71, "RPBE": -2.75, "PBEsol": -2.59}, "initial-state_part_in_r²SCAN_eV": -0.78, "final-state_part_in_r²SCAN_eV": -1.93}], "in_r²SCAN": {"bader_charge_without_and_with_the_hole_e": [-0.55, 0.04], "species'_gain_of_bader_electrons_with_the_hole": 0.75, "correction_for_the_hole's_images_already_included_eV": -0.17}}, {"line": "Ru 3d5/2", "atom": "Ru5", "which_is": "surface Ru bonded to 9 Ru, and to Cl of the species", "atoms_like_it_with_itself": 5, "bond_lengths_ang": {"Ru": "2.58 to 2.72", "species Cl": [2.43]}, "height_over_the_clean_face's_outermost_heavy_atom_ang": -1.2, "binding_energy_eV": {"r²SCAN": 279.72, "RPBE": 279.75, "PBEsol": 279.77}, "shifts": [{"from": "the substrate's own line", "eV": {"r²SCAN": -0.27, "RPBE": -0.25, "PBEsol": -0.22}, "initial-state_part_in_r²SCAN_eV": -0.25, "final-state_part_in_r²SCAN_eV": -0.02}], "in_r²SCAN": {"bader_charge_without_and_with_the_hole_e": [0.12, -0.18], "range_of_the_like_atoms'_initial-state_shifts_from_this_one_eV": [-0.09, 0.15], "correction_for_the_hole's_images_already_included_eV": 0.0}}, {"line": "O 1s", "atom": "O6", "which_is": "surface O bonded to 3 Ru, and to Ti of the species", "atoms_like_it_with_itself": 2, "bond_lengths_ang": {"Ru": [2.19, 2.2, 2.25], "species Ti": [1.83]}, "height_over_the_clean_face's_outermost_heavy_atom_ang": 0.4, "binding_energy_eV": {"r²SCAN": 530.22, "RPBE": 530.25, "PBEsol": 530.48}, "in_r²SCAN": {"bader_charge_without_and_with_the_hole_e": [-1.01, -0.72], "range_of_the_like_atoms'_initial-state_shifts_from_this_one_eV": [0.0, 0.21], "correction_for_the_hole's_images_already_included_eV": 0.0}}, {"line": "Ru 3d5/2", "atom": "Ru7", "which_is": "surface Ru bonded to 2 O and 9 Ru, and to Ti of the species", "atoms_like_it_with_itself": 1, "bond_lengths_ang": {"O": [2.17, 2.25], "Ru": "2.53 to 2.78", "species Ti": [2.67]}, "height_over_the_clean_face's_outermost_heavy_atom_ang": -1.3, "binding_energy_eV": {"r²SCAN": 279.91, "RPBE": 279.95, "PBEsol": 279.96}, "shifts": [{"from": "the substrate's own line", "eV": {"r²SCAN": -0.08, "RPBE": -0.05, "PBEsol": -0.03}, "initial-state_part_in_r²SCAN_eV": -0.03, "final-state_part_in_r²SCAN_eV": -0.05}], "in_r²SCAN": {"bader_charge_without_and_with_the_hole_e": [0.22, -0.09], "correction_for_the_hole's_images_already_included_eV": 0.0}}], "agreement_of_the_functionals": {"shifts_whose_sign_they_agree_on": 5, "shifts_whose_sign_they_disagree_on": 0, "other_shifts_within_0.1_eV_of_zero_in_one_or_more": 1, "their_mean_span": "0.16 eV, or 8% of the shifts' mean size"}, "clean_face's_top_atoms'_binding_energies_in_r²SCAN_eV": ["O bonded to 3 Ru, 0.0 Å deep: 530.12", "Ru bonded to O and 9 Ru, 1.1 Å deep: 280.10", "Ru bonded to 9 Ru, 1.2 Å deep: 279.49", "Ru bonded to 12 Ru, 3.2 Å deep: 280.20"], "structure": {"about": "In Å, with z along the outward normal. The atoms with lines are numbered, and the rest of the species and the slab's nearest atoms follow.", "cell_ang": [[10.788, 0.0, 0.0], [-5.394, 9.343, 0.0], [0.0, 0.0, 22.0]], "atoms": ["Ti1 0.00 0.00 0.00", "Cl2 -1.39 -5.42 -0.65", "Cl3 -1.21 2.15 -0.15", "Cl4 0.01 0.00 2.21", "Ru5 1.29 -2.31 -2.58", "O6 -1.32 -0.79 -0.99", "Ru7 -0.05 0.01 -2.67", "Cl 1.25 -2.13 -0.15", "O 1.30 0.76 -1.14", "Ru -1.41 -2.28 -2.60", "Ru -2.67 -0.04 -2.54", "Ru -1.36 2.35 -2.57", "Ru -2.74 -4.64 -2.58", "Ru 0.00 -4.70 -2.58", "Ru -1.40 -6.95 -2.62", "Ru -1.41 0.79 -4.66", "Ru -0.05 -1.55 -4.67", "Ru 1.33 0.81 -4.67", "Ru 2.67 -1.53 -4.62", "Ru 1.33 -3.88 -4.62", "Ru 2.73 -0.02 -2.54", "Ru 4.01 -2.22 -2.53", "Ru 2.59 -4.70 -2.54", "Ru 1.30 2.39 -2.58", "O -4.11 0.80 -1.42", "O 4.04 -3.88 -1.44", "Ru -4.07 -2.35 -2.61"]}, "run_times": ["the ground state of a slab in VASP, in PBEsol and then RPBE and then r²SCAN (73 atoms): 1,786 s on 16 vCPUs (AMD EPYC).", "a core hole of a slab in VASP, in PBEsol and then RPBE and then r²SCAN, 7 runs (73 atoms): 1,203 to 2,319 s each on 16 vCPUs (AMD EPYC)."]}